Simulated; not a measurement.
{"formula": "SnS", "space_group": "Pnma", "property": "Seebeck coefficient against doping and temperature", "of": {"carriers": "electrons"}, "method": {"name": "Boltzmann equation at a constant relaxation time, on HSE06's bands with spin–orbit coupling, as our own script fitted them to its levels and r²SCAN's", "program": "The DFT code and BoltzTraP2 26.3.1", "known_error": "In our tests on 16 doped crystals with gaps under 1 eV in r²SCAN, it missed 66 measured coefficients by 20 μV/K in the median, and nine in ten by under 70. Our checks add no k-points between the lines that a note describes, so a value can occasionally be off by several times what they show, above all where many bands cross near an edge, as in a supercell."}, "notes": ["Each mass is that of one parabolic band with as many electrons and the same conductivity or Seebeck coefficient. Those are of the electrons alone, and count the undoped crystal's own among them.", "The values without an axis are for grains of all orientations side by side.", "While one sign of carrier conducts, the coefficient depends on how the relaxation time changes with energy, and not on its length. The second set of values has scattering in proportion to the density of states, which in doped crystals missed measurements by more, nearly always falling short, and sometimes had the wrong sign.", "Doping only moves the Fermi level in the static crystal's bands, which is crude at 10²¹ per cm³. Phonon drag and polarons are left out, and whether the crystal can be so doped or so heated isn't calculated.", "The remaining notes are on the crystal's structure and ground state.", "A crystal with this formula and space group has been made, but this one began from another, predicted structure, and needn't have the same arrangement of atoms."], "caution": "Some of these results are doubtful; see the notes after them.", "values": {"net_doping_per_cm3": [1e+18, 1e+19, 1e+20, 1e+21], "seebeck_coefficient_microvolt_per_K": {"300 K": [-341, -159, -46, null], "600 K": [-433, -242, -89, null], "900 K": [-333, -295, -130, null]}, "seebeck_coefficient_with_scattering_by_density_of_states_microvolt_per_K": {"300 K": [-294, -117, -21, null], "600 K": [-380, -190, -46, null], "900 K": [-353, -236, -72, null]}, "seebeck_coefficient_by_axis_microvolt_per_K": {"a": {"300 K": [-341, -159, -46, null], "600 K": [-433, -242, -90, null], "900 K": [-325, -296, -133, null]}, "b": {"300 K": [-342, -159, -45, null], "600 K": [-431, -241, -88, null], "900 K": [-209, -291, -130, null]}, "c": {"300 K": [-342, -159, -46, null], "600 K": [-434, -242, -90, null], "900 K": [-449, -296, -128, null]}}, "conductivity_over_relaxation_time_1e18_per_ohm_m_s": {"300 K": [0.14, 1.4, 12, null], "600 K": [0.13, 1.3, 11, null], "900 K": [0.17, 1.2, 11, null]}, "conductivity_over_relaxation_time_by_axis_1e18_per_ohm_m_s": {"a": {"300 K": [0.14, 1.4, 12, null], "600 K": [0.13, 1.3, 12, null], "900 K": [0.18, 1.2, 11, null]}, "b": {"300 K": [0.11, 1.1, 9.5, null], "600 K": [0.11, 1.1, 9.2, null], "900 K": [0.16, 0.99, 8.7, null]}, "c": {"300 K": [0.16, 1.6, 14, null], "600 K": [0.15, 1.5, 13, null], "900 K": [0.18, 1.4, 13, null]}}, "undoped_seebeck_coefficient_microvolt_per_K": {"300 K": -108, "600 K": -68, "900 K": -57}, "undoped_seebeck_coefficient_with_scattering_by_density_of_states_microvolt_per_K": {"300 K": -509, "600 K": -299, "900 K": -231}, "undoped_seebeck_coefficient_by_axis_microvolt_per_K": {"a": {"300 K": -106, "600 K": -52, "900 K": -36}, "b": {"300 K": 369, "600 K": 215, "900 K": 159}, "c": {"300 K": -867, "600 K": -544, "900 K": -428}}, "undoped_conductivity_over_relaxation_time_1e18_per_ohm_m_s": {"300 K": 4.7e-06, "600 K": 0.0075, "900 K": 0.11}, "undoped_conductivity_over_relaxation_time_by_axis_1e18_per_ohm_m_s": {"a": {"300 K": 4.8e-06, "600 K": 0.0078, "900 K": 0.12}, "b": {"300 K": 5.7e-06, "600 K": 0.0091, "900 K": 0.14}, "c": {"300 K": 3.6e-06, "600 K": 0.0057, "900 K": 0.087}}, "undoped_carriers_of_each_sign_per_cm3": {"300 K": 18000000000000.0, "600 K": 3.2e+16, "900 K": 5.4e+17}, "fermi_level_above_the_conduction_band_bottom_eV": {"300 K": [-0.04, 0.04, 0.23, null], "600 K": [-0.13, 0.0, 0.22, null], "900 K": [-0.23, -0.06, 0.19, null]}, "conductivity_mass_in_electron_masses": {"300 K": [0.2, 0.21, 0.24, null], "600 K": [0.21, 0.22, 0.25, null], "900 K": [0.23, 0.23, 0.26, null]}, "seebeck_mass_in_electron_masses": {"300 K": [0.3, 0.31, 0.33, null], "600 K": [0.32, 0.32, 0.34, null], "900 K": [0.33, 0.33, 0.36, null]}, "highest_power_factor_over_relaxation_time_1e10_W_per_m_K2_s": {"300 K": 3.6, "600 K": 9.8, "900 K": 26}, "doping_at_that_power_factor_per_cm3": {"300 K": 1e+19, "600 K": 4e+19, "900 K": 5e+20}, "seebeck_coefficient_at_that_power_factor_microvolt_per_K": {"300 K": -134, "600 K": -134, "900 K": -82}, "with_a_coefficient_of_at_least_100_microvolt_per_K": {"highest_power_factor_over_relaxation_time_1e10_W_per_m_K2_s": {"900 K": 19}, "doping_at_that_power_factor_per_cm3": {"900 K": 2e+20}, "seebeck_coefficient_at_that_power_factor_microvolt_per_K": {"900 K": -101}}, "gap_of_these_bands_eV": 0.66}, "structure": {"cell": {"a": 8.415, "b": 3.935, "c": 5.91}, "sites": [["Sn", "4c", 0.119, 0.25, 0.1781], ["S", "4c", 0.1735, 0.25, 0.618]], "relaxed_in": "r²SCAN+rVV10", "starting_structure": "a calculated one from the Alexandria database"}, "ground_state": {"method": "r²SCAN+rVV10", "program": "dft", "energy_above_hull_meV_per_atom": 11, "magnetic_order": "none"}, "notes_on_the_results": {"notes": ["The bands are r²SCAN's, corrected by a fit to HSE06's own levels at 42 k-points. Near the edges the fit misses a point that is left out of it by about 1 meV, on average.", "The bands have a gap of 0.66 eV, against a gap of 0.47 eV in r²SCAN with spin–orbit coupling. HSE06 was made self-consistent on a thin k-mesh, which can widen a narrow gap by about 0.05 eV.", "Within 0.3 eV of their bottom, the conduction bands have minima at the zone-boundary point k = (0, 0.5, 0.5) (one valley, shared by 2 bands). Here k is in the reciprocal axes of the conventional cell. Valleys with a barrier of under 15 meV between them count as one. Where two bands cross, the interpolation can make the crossing look like a valley.", "The sums count the calculated bands' states within 1.2 eV of the band edges, with BoltzTraP2's limit on the Fermi function's argument (fd._FD_XMAX) set to 60. For the second set, our script finds the mean squared velocity at each energy in bins of 0.005 meV, on up to eight randomly shifted k-meshes.", "BoltzTraP2 interpolated the bands from 1,153 k-points that symmetry leaves distinct, and misses further points near the edges by about 1 meV. The crystal's lattice planes lie up to 8.4 Å apart, so each k-point near a band edge was put on a line of 12 across the zone, at right angles to those planes. As a check, the sums were repeated with lines of half as many, and with a Fourier series that is smoother from one line to the next, each time with other random shifts. That changes the given tables of Seebeck coefficients and conductivities by 5% or less, with a coefficient's size taken as at least 86 μV/K and at most 500.", "The undoped crystal's own electrons and holes change the coefficient by 10 μV/K or more up to 10¹⁸ per cm³ at 900 K, and the second set's often at heavier doping and lower temperature too. Those values hang on the gap, and on giving electrons and holes the same relaxation time.", "The undoped values hang on the gap, and the coefficient above all on the assumption that electrons and holes have the same relaxation time. At 300 and 600 K they hold only for a perfect crystal, since a real one's defects can outnumber so few carriers.", "A null Seebeck coefficient at one doping is where the Fermi level would lie over 0.5 eV beyond the gap, which wasn't calculated.", "The highest power factor is sought among the dopings of 10¹⁷ to 10²¹ per cm³ that give the coefficient the carriers' own sign, and leave the Fermi level within 0.5 eV of the gap. At 900 K it is still rising at one of those limits. At 900 K its coefficient is under 100 μV/K in size, so the carriers' own conduction of heat would leave a poor thermoelectric.", "The remaining notes are on the crystal's structure and ground state.", "The crystal lies 11 meV per atom above another structure of this formula, a measured one (COD 8104281) in space group Pnma too but with its atoms arranged differently.", "In r²SCAN+rVV10, a gap as narrow as this crystal's is often half the real one, or less."]}, "run_times": {"this_property": ["r²SCAN single point, 2 runs (8 atoms): 7 s (48 k-points) and 12 s (210 k-points) on 4 vCPUs (AMD EPYC).", "r²SCAN single point with band energies (8 atoms, 120 k-points, bands at 139 k-points): 9 s on 16 vCPUs (AMD EPYC).", "r²SCAN single point with band energies, 4 runs (8 atoms, 120 k-points): from 9 s (bands at 18 k-points) to 12 s (bands at 17 k-points) on 4 vCPUs (AMD EPYC), summing to 40 s.", "r²SCAN+SOC single point with band energies, 5 runs (8 atoms, 96 k-points): from 6 s (bands at 12 k-points) to 25 s (bands at 73 k-points) on 16 vCPUs, summing to 90 s.", "Gaussian-process model of a hybrid's correction to the bands, 3 runs: 1 s each on 4 vCPUs (AMD EPYC), summing to 3 s.", "HSE06+SOC single point with band energies, 2 runs (8 atoms, 45 k-points, light settings): 50 s (bands at 12 k-points) and 2.7 min (bands at 18 k-points) on 16 vCPUs.", "r²SCAN+SOC single point with band energies, 5 runs (8 atoms, 96 k-points): from 25 s to 53 s (both of those: bands at 158 k-points) on 16 vCPUs (Intel Xeon), summing to 3.8 min.", "BoltzTraP2, band interpolation and Boltzmann transport, 3 runs (8 atoms, 5 bands): from 18 s to 41 s (both of those: 1,153 irreducible k-points) on 4 vCPUs (AMD EPYC), summing to 95 s.", "BoltzTraP2, band interpolation and search for valleys (8 atoms, 5 bands, 366 irreducible k-points): 9 s on 4 vCPUs (AMD EPYC).", "Together these used 2.6 vCPU-hours."]}}